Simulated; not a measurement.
{"formula": "Rb2Y2BiO6", "space_group": "C2/m", "property": "magnetic ground state among collinear orders", "method": {"name": "r²SCAN", "program": "dft", "known_error": "On insulators without a U in our tests, it told rightly whether a magnet has a net moment or is an antiferromagnet in 124 of 135, missed measured ordered moments by 0.4 μB on average, and gave an order to 9 of 22 that really have none. Its competing phases and elements may have used any of our builds. Put on one zero, their energies agreed within 0.13 meV per atom in nine of ten, but about one magnetic run in fifty ended in another state."}, "notes": ["The moments are spins alone, and a site's is that within a sphere whose radius is about 0.4 of its atom's shortest bond.", "A label such as O1 counts that element's sites, in the structure's order.", "The values with spin–orbit coupling rest on a further run, with no atom moved and the spins started along c. All the others leave it out."], "caution": "Some of these results are doubtful; see the notes after them.", "values": {"magnetic_order": "ferromagnetic", "kind_of_order_is_decided_in_this_method": false, "net_moment_μB_per_formula_unit": 1.0, "magnetisation_T": 0.056, "site_moments_μB": {"Bi": 0.12, "O1": 0.14, "O2": 0.12}, "with_spin_orbit": {"net_spin_moment_μB_per_formula_unit": 1.0}, "without_it_on_the_same_k_points": {"net_spin_moment_μB_per_formula_unit": 1.0}, "list_of_orders": [{"order": "parallel spins", "energy_meV_per_magnetic_atom": 0}, {"order": "no moments", "energy_meV_per_magnetic_atom": 14.2}]}, "structure": {"cell": {"a": 5.995, "b": 10.37, "c": 6.915, "beta": 106.33}, "sites": [["Rb", "4g", 0, 0.166, 0], ["Y", "4h", 0, 0.3345, 0.5], ["Bi", "2c", 0, 0, 0.5], ["O", "4i", 0.2709, 0, 0.3303], ["O", "8j", 0.2188, 0.1687, 0.6693]], "relaxed_in": "r²SCAN", "starting_structure": "a calculated one from the Alexandria database"}, "ground_state": {"method": "r²SCAN", "program": "dft", "energy_above_hull_meV_per_atom": 97}, "notes_on_the_results": {"notes": ["By their coarse meshes of k-points, the list's energies can be several meV off.", "The magnetic order is undecided, since a rougher run with opposed spins, which are slight within the atomic spheres, ended near or below parallel spins and wasn't followed up. The values are for the lowest of the other states.", "No state is clearly lower than this one, of those found from seven collinear starts. The list's distances and energies, per Bi or O atom, are from rougher runs with fewer k-points, on the structure relaxed from parallel spins. With the full k-points, and relaxed only where that promised a gain, the best other state lies 14.0 meV per Bi or O atom higher. One rougher run, whose opposed spins are slight within the atomic spheres, ended 0.1 meV per Bi or O atom below parallel spins, and isn't counted among the other states. So parallel spins may lead by less or not at all.", "In r²SCAN, a gap as narrow as this crystal's is often half the real one, or less.", "By the formula's charges, its Bi has a partly filled s shell, so in the real crystal those ions may split into two valences, and have no moments. In our tests the lowest forms of BaBiO₃, SrBiO₃ and BiO₂ had two Bi sites and no moments."]}}